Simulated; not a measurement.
{"formula": "Mg2FeNbO6", "space_group": "R3", "property": "dielectric response", "method": {"name": "r²SCAN+U (U = 2.5 eV on Fe) finite displacements for the vibrations and the Born charges, by forces and Berry phases, and HSE06 perturbation theory for the electronic permittivity, at 0 K, in its magnetic order", "program": "dft", "known_error": "In our tests of this method on magnetic insulators in which HSE06 gave a value, most of them with a U, the electronic permittivity was typically 5% from the measured one (12 crystals, whose mean errors reached 10%), and the static one typically 7% (15, many measured at room temperature, whose mean errors reached 21%)."}, "notes": ["The indices and the reflectance, at normal incidence, hold well below the gap and above the vibrations, and the polarisability is by Clausius and Mossotti's relation. A single permittivity is a mean over directions, and the single index and the reflectance follow from the mean electronic permittivity. The principal indices are listed lowest first, and the birefringence is their spread.", "Tensors have x along a and y in the plane of a and b, and a Born tensor is that of the atom at its site's listed position, with a row for each direction of the field. An element's sites are numbered in the structure's order.", "The listed frequencies are harmonic, at Γ and transverse, with each degenerate set given once. Stability away from Γ wasn't calculated.", "The static permittivity is for a cell that keeps its shape, so it leaves out any part from a piezoelectric strain.", "The remaining notes are on the crystal's structure and ground state.", "In our tests on oxides, the gap in r²SCAN with a U missed measured ones by 0.5 eV on average, and was about as often too wide as too narrow.", "r²SCAN+U can choose the wrong magnetic order, or give one to a crystal that really has none."], "caution": "Some of these results are doubtful; see the notes after them.", "values": {"static_permittivity": 20.8, "electronic_permittivity": 4.44, "ionic_permittivity": 16.4, "refractive_index": 2.11, "principal_refractive_indices": [2.07, 2.126, 2.126], "birefringence": 0.056, "reflectance_below_the_gap": 0.127, "electronic_polarisability_Å3_per_formula_unit": 13.5, "static_permittivity_tensor": [[20.3, 0, 0], [0, 20.3, 0], [0, 0, 21.8]], "electronic_permittivity_tensor": [[4.52, 0, 0], [0, 4.52, 0], [0, 0, 4.29]], "born_charges_e": [{"site": "Mg1", "mean": 2.16, "tensor": [[2.11, 0.4, 0], [-0.4, 2.11, 0], [0, 0, 2.25]]}, {"site": "Mg2", "mean": 2.08, "tensor": [[2.26, -0.27, 0], [0.27, 2.26, 0], [0, 0, 1.71]]}, {"site": "Fe", "mean": 4.01, "tensor": [[4.05, -0.81, 0], [0.81, 4.05, 0], [0, 0, 3.92]]}, {"site": "Nb", "mean": 6.48, "tensor": [[6.68, 0.99, 0], [-0.99, 6.68, 0], [0, 0, 6.09]]}, {"site": "O1", "mean": -2.47, "tensor": [[-1.78, 0.39, 0.3], [0.51, -3.35, -1.07], [0.45, -1.21, -2.27]]}, {"site": "O2", "mean": -2.45, "tensor": [[-2.9, 0.42, -1.04], [0.5, -2.04, 0.57], [-0.88, 0.51, -2.39]]}], "infrared_active_frequencies_cm-1": [209, 229, 229, 246, 295, 307, 313, 358, 376, 403, 411, 445, 453, 523, 562, 563, 615, 775], "permittivity_that_each_adds": [0.76, 3.02, 3.12, 2.33, 0.63, 1.19, 0.03, 0.94, 0.02, 0.12, 1.82, 0.12, 0.88, 0.04, 0.27, 0.56, 0.53, 0.01], "other_optical_frequencies_cm-1": [], "highest_polar_longitudinal_frequency_cm-1": 801}, "structure": {"cell": {"a": 5.14, "c": 13.893}, "sites": [["Mg", "3a", 0, 0, 0], ["Mg", "3a", 0, 0, 0.4965], ["Fe", "3a", 0, 0, 0.7126], ["Nb", "3a", 0, 0, 0.2086], ["O", "9b", 0.0366, 0.3481, 0.2705], ["O", "9b", 0.0411, 0.6827, 0.7724]], "relaxed_in": "r²SCAN+U (U = 2.5 eV on Fe)", "starting_structure": "a calculated one from the Alexandria database"}, "ground_state": {"method": "r²SCAN+U", "program": "dft", "energy_above_hull_meV_per_atom": 33, "magnetic_order": "antiferromagnetic"}, "notes_on_the_results": {"notes": ["Those differ slightly, which adds to the error of any difference between the runs, and can by itself fail a check.", "Perturbation theory here doesn't take r²SCAN with spin, so the electronic permittivity is HSE06's, on the same structure. The field's k-mesh was a little too coarse. So HSE06's response is corrected by half of the change that PBEsol+U shows from that mesh to a converged one, since HSE06's electronic permittivity changed by about that share in our tests. Uncorrected, the mean electronic permittivity is 4.37.", "Of the 16.4 that the ions add to the mean permittivity, 3.12 comes from the vibration at 229 cm⁻¹ (kinetic energy 44% Fe, 36% O and 18% Nb), 3.02 from that at 229 cm⁻¹ (34% O, 26% Mg, 24% Nb and 15% Fe) and 2.33 from that at 246 cm⁻¹ (51% O, 28% Nb and 18% Mg). The lowest vibration that adds 0.1 or more is at 209 cm⁻¹ (47% Fe, 30% Mg and 13% Nb), and adds 0.76. The polar vibrations' mean frequency, weighted by what each adds and taken over inverse squares, is 272 cm⁻¹.", "The lowest optical vibration's kinetic energy is 47% Fe, 30% Mg and 13% Nb, and the highest one's 99% O.", "For comparison, the crystal was relaxed again and calculated wholly in PBEsol, with a U of 3.5 eV on Fe. Its volume there is 0.2% smaller. Its gap on the k-mesh is then 2.29 eV. That gives a mean electronic permittivity of 5.39 and a static one of 23.3, with the lowest vibration at 202 cm⁻¹. That relaxation, and any run in PBEsol with phonons or Berry phases, count in this record's times, but not in its values."]}, "run_times": {"this_property": ["r²SCAN+U finite-difference Γ-point phonons with their ground state (20 atoms, 49 k-points, spin-polarised): 2.3 min on 16 vCPUs (AMD EPYC).", "r²SCAN+U single point with Berry-phase polarisation, 21 runs (20 atoms, 5×5×5 k-mesh, spin-polarised): 10 to 30 s each on 16 vCPUs (AMD EPYC), summing to 8.2 min.", "HSE06 single point (20 atoms, 16 k-points, spin-polarised): 19 s on 16 vCPUs (AMD EPYC).", "HSE06 DFPT permittivity and Born charges with their ground state (20 atoms, 16 k-points, spin-polarised): 13 min on 16 vCPUs (AMD EPYC).", "PBEsol+U single point (20 atoms, 49 k-points, spin-polarised): 12 s on 4 vCPUs (AMD EPYC).", "PBEsol+U single point, 2 runs (20 atoms, 242 k-points, spin-polarised): 13 s each on 16 vCPUs (AMD EPYC).", "PBEsol+U single point with band energies, 6 runs (20 atoms, 242 k-points, spin-polarised): from 12 s (bands at 15 k-points) to 20 s (bands at 52 k-points) on 16 vCPUs (AMD EPYC), summing to 97 s.", "PBEsol+U DFPT permittivity and Born charges with their ground state (20 atoms, 16 k-points, spin-polarised): 43 s on 16 vCPUs (AMD EPYC).", "PBEsol+U DFPT permittivity and Born charges with their ground state (20 atoms, 81 k-points, further k-points of its own for the field's response, spin-polarised): 31 s on 16 vCPUs (AMD EPYC).", "PBEsol+U relaxation (20 atoms, 49 k-points, spin-polarised, 6 steps): 10 s on 16 vCPUs (AMD EPYC).", "PBEsol+U DFPT Γ-point phonons, permittivity and Born charges with their ground state (20 atoms, 81 k-points, further k-points of its own for the field's response, spin-polarised): 87 s on 16 vCPUs (AMD EPYC).", "Together these used 7.7 vCPU-hours."]}}